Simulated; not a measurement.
{"formula": "YbSb2O4Cl", "space_group": "P4/mmm", "property": "band gap", "method": {"name": "HSE06, without phonons or spin–orbit coupling", "program": "dft", "known_error": "We have no test on such magnets, and in our tests on 44 magnetic insulators of 3d metals HSE06 missed the measured gap by 0.7 eV on average."}, "notes": ["Whether the gap is direct is judged in the zone of the magnetic cell, which is twice as large as the crystal's primitive cell and folds its bands.", "HSE06 with spin–orbit coupling isn't set up here for magnets.", "Spin–orbit coupling, which is left out, splits a partly filled f shell, and may change this gap markedly.", "The remaining notes are on the crystal's structure and ground state.", "r²SCAN binds trivalent Yb too weakly, by about 0.6 eV for each Yb atom beyond its usual error, and divalent YbCl₂ by 0.4, in our tests against measurement. It also puts Yb's filled 4f levels too high, which narrows the gap of a compound of divalent Yb or closes it.", "The ground state's two gaps alone don't show whether spin–orbit coupling has inverted the bands.", "r²SCAN can choose the wrong magnetic order, or give one to a crystal that really has none."], "values": {"band_gap_eV": 1.8, "gap_type": "indirect", "least_direct_gap_eV": 1.99, "band_gap_with_spin_orbit_eV": null}, "structure": {"cell": {"a": 3.748, "c": 8.762}, "sites": [["Yb", "1a", 0, 0, 0], ["Sb", "2h", 0.5, 0.5, 0.2769], ["O", "4i", 0, 0.5, 0.1567], ["Cl", "1b", 0, 0, 0.5]], "relaxed_in": "r²SCAN", "starting_structure": "a calculated one from the Alexandria database"}, "ground_state": {"method": "r²SCAN", "program": "dft", "energy_above_hull_meV_per_atom": 0, "band_gap_eV": 0.18, "band_gap_with_spin_orbit_eV": 0.25, "magnetic_order": "antiferromagnetic"}, "run_times": {"this_property": ["HSE06 single point with band energies (16 atoms, 32 k-points, bands at 1 k-point, spin-polarised): 2.4 min on 16 vCPUs (AMD EPYC)."]}}